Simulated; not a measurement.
{"formula": "Sc2AsS", "space_group": "R-3m", "property": "surface energy and work function", "of": {"face": "(1 0 -1 1)", "terminations": ["Sc, with As at 0.81 Å beneath it as cut", "S, with Sc at 0.81 Å beneath it as cut"]}, "method": {"name": "r²SCAN on a slab", "program": "dft", "known_error": "In our r²SCAN tests, work functions were 0.2 eV too low on average and up to 0.7 (37 faces of 16 crystals), and five elements' mean surface energies within 21% of measurement; compounds' are untested."}, "notes": ["The surface stress is rough: in our test on one face of a metal, it went from 0.8 to 1.9 N/m with the mesh and the thickness.", "The cut breaks 12.7 Sc–S (2.67 Å) and 8.4 Sc–As (2.68 Å) bonds per nm², for the two new faces together.", "The slab's two sides differ, so its energy and stress are their means, and any pair of numbers is in the order of the terminations.", "The slab is bare and stoichiometric. A learned potential (PET-OMat) chose its cut and starting positions, from which r²SCAN relaxed it, with its middle held. A reconstruction may have been missed, and no other thickness was tried."], "values": {"mean_surface_energy_J_per_m2": 1.22, "work_function_eV": [3.09, 4.55], "mean_tensile_surface_stress_averaged_over_directions_N_per_m": 0.6, "outer_atoms_move_out_from_slab_middle_A": [{"Sc": -0.3}, {"S": -0.15}]}, "structure": {"cell": {"a": 3.784, "c": 18.509}, "sites": [["Sc", "6c", 0, 0, 0.2496], ["As", "3a", 0, 0, 0], ["S", "3b", 0, 0, 0.5]], "relaxed_in": "r²SCAN", "starting_structure": "a calculated one from the Alexandria database", "slab": {"atoms": 20, "thickness_A": 16.1, "surface_cell": {"a": 3.78, "b": 6.55, "gamma": 106.8}}}, "ground_state": {"method": "r²SCAN", "program": "dft", "energy_above_hull_meV_per_atom": 6, "magnetic_order": "none"}, "notes_on_the_results": {"notes": ["Another cut of this face gives 1.11 J/m²."]}, "run_times": {"this_property": ["The learned potential PET-OMat, first guess at the structure, which DFT may not use (4 atoms): 7 s on 4 vCPUs (Intel Xeon).", "The learned potential PET-OMat, screening and relaxations of candidate slabs, 3 runs (at most 112 atoms): from 16 s (1 face) to 72 s (13 faces) on 16 vCPUs, summing to 1.8 min.", "r²SCAN relaxation in a fixed cell (24 atoms, 50 k-points, cell with vacuum, 4 steps): 33 s on 16 vCPUs (AMD EPYC).", "r²SCAN single point (24 atoms, 120 k-points, cell with vacuum): 40 s on 16 vCPUs (Intel Xeon).", "r²SCAN single point (4 atoms, 3,000 k-points): 33 s on 4 vCPUs (AMD EPYC 9R45).", "r²SCAN relaxation in a fixed cell, 3 runs (cell with vacuum): from 37 s (24 atoms, 60 k-points, 5 steps) to 1.9 min (40 atoms, 30 k-points, 5 steps) on 16 vCPUs (Intel Xeon), summing to 3.9 min.", "r²SCAN single point, 5 runs: from 26 s (8 atoms, 1,485 k-points) to 81 s (20 atoms, 135 k-points, cell with vacuum) on 16 vCPUs (Intel Xeon), summing to 4.1 min.", "r²SCAN single point (4 atoms, 2,835 k-points): 58 s on 4 vCPUs (Intel Xeon).", "Together these used 3.0 vCPU-hours.", "These runs were for 4 cuts of its faces together."]}}